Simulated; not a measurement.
{"formula": "CsRe(H3PO4)(HPO4)2", "space_group": "P-1", "property": "band gap and magnetic moments under pressure", "method": {"name": "r²SCAN, from cells of slightly less and more volume with the shape and atoms relaxed, at 0 K", "program": "dft", "known_error": "In our tests of r²SCAN on nine mostly stiff crystals without moments, the gap's dE/d ln V was on average 1.0 eV from the measured one and its dE/dP 7 meV per GPa, though a soft crystal's error per GPa can be many times that, and those tests say nothing of a magnet's slopes."}, "notes": ["The slopes leave out spin–orbit coupling, which can change them.", "The remaining notes are on the crystal's structure and ground state.", "The magnetic orders were compared without spin–orbit coupling, which is strong on Re, and can change which is lowest.", "r²SCAN can choose the wrong magnetic order, or give one to a crystal that really has none."], "caution": "Some of these results are doubtful; see the notes after them.", "values": {"gap_slope_with_pressure_meV_per_GPa": -3.5, "gap_slope_with_log_volume_eV": 0.07, "least_direct_gap_slope_with_log_volume_eV": 0.09, "log_moment_slope_with_log_volume": 0.0, "hydrostatic_bulk_modulus_GPa": 20.7}, "structure": {"cell": {"a": 8.675, "b": 8.668, "c": 8.818, "alpha": 116.86, "beta": 102.05, "gamma": 97.34}, "sites": [["Cs", "2i", 0.1541, 0.2617, 0.4301], ["Re", "2i", 0.0605, 0.5418, 0.1412], ["H", "2i", 0.2035, 0.9744, 0.9825], ["H", "2i", 0.301, 0.9729, 0.7346], ["H", "2i", 0.4303, 0.7391, 0.3204], ["H", "2i", 0.4339, 0.3041, 0.9391], ["H", "2i", 0.443, 0.701, 0.7773], ["P", "2i", 0.1748, 0.2283, 0.8898], ["P", "2i", 0.2628, 0.7433, 0.9987], ["P", "2i", 0.3734, 0.7436, 0.5461], ["O", "2i", 0.0323, 0.2417, 0.7608], ["O", "2i", 0.1221, 0.5996, 0.8296], ["O", "2i", 0.1648, 0.3345, 0.0824], ["O", "2i", 0.1738, 0.0362, 0.8384], ["O", "2i", 0.2006, 0.6379, 0.4353], ["O", "2i", 0.2175, 0.9273, 0.0686], ["O", "2i", 0.2654, 0.6966, 0.15], ["O", "2i", 0.3338, 0.3219, 0.875], ["O", "2i", 0.3857, 0.9437, 0.6705], ["O", "2i", 0.4227, 0.7504, 0.9587], ["O", "2i", 0.4584, 0.6625, 0.655], ["O", "2i", 0.5114, 0.2568, 0.5685]], "relaxed_in": "r²SCAN", "starting_structure": "a calculated one from the Open Quantum Materials Database"}, "ground_state": {"method": "r²SCAN", "program": "dft", "energy_above_hull_meV_per_atom": 0, "band_gap_eV": 1.99, "band_gap_with_spin_orbit_eV": 1.91, "magnetic_order": "antiferromagnetic"}, "notes_on_the_results": {"notes": ["With 2% less and more volume (steps of 0.02 in ln V), and the shape and atoms relaxed, in the same magnetic order, the pressure changes by +0.45 and −0.38 GPa, which is a bulk modulus of 20.7 GPa. Each 1% of volume changes a by 0.36%, b by 0.31% and c by 0.19%, and the angles too.", "The r²SCAN gap changes by −2 meV when squeezed and by +1 meV when stretched, so dE/d ln V is 0.07 eV and dE/dP is −3.5 meV per GPa.", "The gap stays direct, so the least direct gap has nearly the same slope.", "The integral of the spin density's size, which is 0.06 μB per atom, changes by −0.02% when squeezed and by −0.01% when stretched, so d ln m/d ln V is 0.00.", "A slope of under 1 eV in the volume is within the method's error, so even its sign is unsure.", "The remaining notes are on the crystal's structure and ground state.", "Without a U, the gap in r²SCAN of a compound with moments on an open d shell can be several times too narrow."]}, "run_times": {"this_property": ["r²SCAN relaxation in a fixed cell, 11 runs (44 atoms, 96 k-points, spin-polarised): from 2.9 min (5 steps) to 8.2 min (10 steps) on 16 vCPUs (AMD EPYC), summing to 62 min.", "r²SCAN single point with band energies, 3 runs (44 atoms, 96 k-points, bands at 52 k-points, spin-polarised): 2.1 to 2.2 min each on 16 vCPUs (AMD EPYC), summing to 6.4 min.", "Together these used 18 vCPU-hours."]}}